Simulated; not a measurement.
{"formula": "NaBr", "space_group": "Fm-3m", "property": "Bader charges", "method": {"name": "r²SCAN+rVV10, with Bader's analysis of the density", "program": "our DFT code", "known_error": "In our tests on over 100 crystals, our DFT code's and VASP's mean charges of an element differed by 0.01 e in the median, and by about 0.3 e at most, in perchlorates, where our DFT code's match a calculation with all the electrons."}, "notes": ["A Bader charge is not an oxidation state: in a salt it's usually smaller, and in an alloy it also counts how the atoms share the space.", "Our own script averages the atoms' charges, and gives any maximum of the density on a bond between two like atoms of a non-metal or metalloid to those atoms.", "The remaining notes are on the crystal's structure and ground state.", "The gap of a halide in r²SCAN+rVV10 is typically 25 to 35% too narrow, by our tests."], "values": {"mean_charges_e": {"Na": 0.87, "Br": -0.87}, "mean_basin_volumes_Å3": {"Na": 9.5, "Br": 41.8}}, "structure": {"cell": {"a": 5.897}, "sites": [["Na", "4a", 0, 0, 0], ["Br", "4b", 0.5, 0.5, 0.5]], "relaxed_in": "r²SCAN+rVV10", "starting_structure": "a measured one from the Crystallography Open Database"}, "ground_state": {"method": "r²SCAN+rVV10", "program": "our DFT code", "energy_above_hull_meV_per_atom": 0, "magnetic_order": "none"}, "run_times": {"this_property": ["Our DFT code, r²SCAN+rVV10 single point with Bader charges (2 atoms, 9×9×9 k-mesh): 3 s on 4 vCPUs (AMD EPYC)."]}}